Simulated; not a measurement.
{"formula": "MgZnSe2", "space_group": "P-4m2", "property": "a dopant's or impurity's charge states, levels and formation energy", "of": {"defect": "Sn on Zn's site"}, "series": ["Guests on Zn's site in MgZnSe2 (P-4m2)", "Sn on Zn's site in different crystals"], "results": {"r²SCAN+rVV10": {"method": {"name": "r²SCAN+rVV10 supercell at one k-point, searched from several starting structures in PBEsol, corrected for its size, and set against HSE06's band edges, with the energies of the states that are stable or nearly so from a larger supercell of 96 atoms", "program": "VASP 6.6.1 for the supercells and the alignment of the band edges, and our DFT code for the host's permittivities, gap in HSE06 and competing phases, with our own scripts for the search, the relaxations and the size correction", "known_error": "As it's run here, against 16 measured levels of s and p elements on a site (12 in Si or Ge), this method was 0.09 eV off on average, or 7% of the gap (34% at worst), where guessing mid-gap is 31% off. That passed our mark. It gave no value for 2 more. The tests of the method as it's run here weren't blind: the calculation, and our rules for which values count, were refined after results on those cases had been seen, though nothing was fitted to them. Formation energies were checked only for 8 interstitial 3d metals in Si, and were 0.43 eV (16%) from measured ones on average, and mostly too low.", "formation_energies": "They are VASP's, all shifted by under 0.01 eV, which is our DFT code's difference from it on single points at a charge of +1, each with its own elements. That is because VASP's PAW files here are lighter."}, "values": {"host_band_gap_in_HSE06_eV": 2.94, "stable_charges": [2, 1, 0], "transition_levels": [{"charges": "+2/+1", "above_valence_band_eV": 1.2, "below_conduction_band_eV": 1.75}, {"charges": "+1/0", "above_valence_band_eV": 1.59, "below_conduction_band_eV": 1.35}], "formation_energy_with_fermi_level_at_valence_band_top_eV": {"+2": -1.56, "+1": -0.37, "0": 1.23, "-1": 4.54, "-2": 8.11}, "formation_energy_with_fermi_level_in_mid_gap_eV": 1.1, "growth_for_these_energies": {"favours_the_defect": "most", "chemical_potentials_from_elements_at_0_K_eV": {"Sn": 0.0, "Zn": -0.7}, "in_equilibrium_with": ["the phases into which the crystal would decompose, in its place", "solid SnSe from the Materials Project", "solid ZnSe from the Materials Project"]}, "unpaired_electrons": {"+2": 0, "+1": 1, "0": 0}, "capture_of_a_carrier": {"charge_before": 0, "captures": "hole", "zero_phonon_line_eV": 1.6, "relaxation_energy_eV": 0.41, "mean_phonon_energy_meV": 23, "huang_rhys_factor": 17.8, "classical_barrier_to_nonradiative_capture_eV": 0.87, "emission_peak_if_radiative_eV": 1.19, "emission_width_at_300_K_eV": 0.35}}, "bader_charges": {"method": "Bader's partition of r²SCAN+rVV10's density in our DFT code, on VASP's structures and spins, in units of e. They are usually much smaller than formal charges.", "by_the_cell's_charge": {"+2": {"guest": 1.36, "atom_that_it_replaces": 0.85, "nearest_neighbours": [{"element": "Se", "count": 4, "mean_charge": -1.06, "in_the_perfect_crystal": -1.25}]}, "+1": {"guest": 1.08, "atom_that_it_replaces": 0.85, "nearest_neighbours": [{"element": "Se", "count": 4, "mean_charge": -1.15, "in_the_perfect_crystal": -1.25}]}, "0": {"guest": 0.91, "atom_that_it_replaces": 0.85, "nearest_neighbours": [{"element": "Se", "count": 4, "mean_charge": -1.26, "in_the_perfect_crystal": -1.25}]}}}, "second_code": {"method": "Our DFT code repeated the stable states in r²SCAN+rVV10 as single points on VASP's structures and spins, with its own PAW files and its own energies of the elements. It then searched each for a lower electronic state, with the spin free and the atoms held. The structures, the band edges, any change in a larger supercell and any hydrogen-like estimate are taken from the first calculation, so those aren't checked.", "levels_above_valence_band": {"(+2/+1)": {"VASP_eV": 1.2, "dft_eV": 1.22, "difference_as_percent_of_the_gap": 0.8}, "(+1/0)": {"VASP_eV": 1.59, "dft_eV": 1.61, "difference_as_percent_of_the_gap": 0.5}}, "formation_energy_from_the_elements_in_mid_gap": {"VASP_eV": 1.81, "dft_eV": 1.81, "difference_as_percent": -0.1}, "search_by_charge": {"+2": "It found no state more than 0.05 eV lower.", "+1": "It found no state more than 0.05 eV lower.", "0": "It found no state more than 0.05 eV lower."}}, "g0w0": {"method": "Our DFT code ran G₀W₀ from r²SCAN, without spin–orbit coupling, on the host's own cell, with a k-mesh of 4×4×3, and on the defect's closed shells, with the supercell's 48 sites and one k-point. A closed shell's quasiparticle gives the level with the atoms held, and our own code corrects that for the cell's size, taking its charge as a point. VASP's energy of the relaxation that follows is added where an electron leaves, and subtracted where one arrives. A level that takes several electrons at once is the mean of its steps. These levels weren't converged in the cell's size or checked against measurements, and a d or f level can depend strongly on the functional from which G₀W₀ starts.", "host's_gap_eV": 3.52, "levels": {"(+2/+1)": {"r²SCAN+rVV10's_level_as_percent_of_HSE06's_gap": 41, "G₀W₀'s_level_above_its_valence_band_eV": 1.53, "as_percent_of_its_gap": 44, "steps": [{"from_charge": 2, "to_charge": 1, "G₀W₀'s_level_with_the_atoms_held_eV": 2.14, "r²SCAN+rVV10's_relaxation_energy_eV": 0.64, "change_in_a_larger_supercell_eV": 0.04}]}, "(+1/0)": {"r²SCAN+rVV10's_level_as_percent_of_HSE06's_gap": 54, "G₀W₀'s_level_above_its_valence_band_eV": 1.88, "as_percent_of_its_gap": 53, "steps": [{"from_charge": 0, "to_charge": 1, "G₀W₀'s_level_with_the_atoms_held_eV": 1.47, "r²SCAN+rVV10's_relaxation_energy_eV": 0.41}]}}}}, "HSE06": {"method": {"name": "HSE06 supercell at one k-point, with the atoms relaxed from where r²SCAN+rVV10 left them after a search in PBEsol, and corrected for its size, with r²SCAN+rVV10's changes of energy in a larger supercell of 96 atoms", "program": "Our DFT code, after the semilocal runs in VASP 6.6.1, with our own scripts for the search, the relaxations and the size correction", "known_error": "As it's run here, against 18 measured levels of s and p elements on a site (13 in Si or Ge), this method was 0.08 eV off on average, or 9% of the gap (36% at worst), and mostly too high, where guessing mid-gap is 32% off. That passed our mark. The tests of the method as it's run here weren't blind: the calculation, and our rules for which values count, were refined after results on those cases had been seen, though nothing was fitted to them."}, "values": {"host_band_gap_eV": 2.94, "stable_charges": [2, 1, 0], "transition_levels": [{"charges": "+2/+1", "above_valence_band_eV": 1.33, "below_conduction_band_eV": 1.61}, {"charges": "+1/0", "above_valence_band_eV": 1.63, "below_conduction_band_eV": 1.31}], "capture_of_a_carrier": {"charge_before": 2, "captures": "electron", "zero_phonon_line_eV": 1.61, "relaxation_energy_eV": 0.57, "mean_phonon_energy_meV": 26, "huang_rhys_factor": 22.0, "classical_barrier_to_nonradiative_capture_eV": 0.47, "emission_peak_if_radiative_eV": 1.04, "emission_width_at_300_K_eV": 0.42}}}, "DD-RSH-CAM": {"method": {"name": "DD-RSH-CAM supercell at one k-point, with the atoms relaxed from where r²SCAN+rVV10 left them after a search in PBEsol, and corrected for its size, with r²SCAN+rVV10's changes of energy in a larger supercell of 96 atoms", "program": "Our DFT code, after the semilocal runs in VASP 6.6.1, with our own scripts for the search, the relaxations and the size correction", "known_error": "As it's run here, against 16 measured levels of s and p elements on a site (13 in Si or Ge), this method was 0.10 eV off on average, or 10% of the gap (42% at worst), and mostly too high, where guessing mid-gap is 31% off. That passed our mark. It gave no value for 2 more. The tests of the method as it's run here weren't blind: the calculation, and our rules for which values count, were refined after results on those cases had been seen, though nothing was fitted to them."}, "values": {"host_band_gap_eV": 3.75, "stable_charges": [2, 1, 0], "transition_levels": [{"charges": "+2/+1", "above_valence_band_eV": 1.83, "below_conduction_band_eV": 1.92}, {"charges": "+1/0", "above_valence_band_eV": 2.13, "below_conduction_band_eV": 1.62}], "capture_of_a_carrier": {"charge_before": 2, "captures": "electron", "zero_phonon_line_eV": 1.92, "relaxation_energy_eV": 0.62, "mean_phonon_energy_meV": 27, "huang_rhys_factor": 23.1, "classical_barrier_to_nonradiative_capture_eV": 0.69, "emission_peak_if_radiative_eV": 1.3, "emission_width_at_300_K_eV": 0.44}}}}, "agreement": "The functionals r²SCAN+rVV10, HSE06 and DD-RSH-CAM agree that this defect can turn positive (a donor level), and that it is stable at a charge of +2, +1 and 0. A level counts here however deep it is, and needn't dope the crystal. Of the levels that can be compared, (+2/+1) differs most: r²SCAN+rVV10, HSE06 and DD-RSH-CAM put it 41%, 45% and 49% of the way up their gaps, and differ by 8% of the gap. These results aren't independent: the hybrids start from r²SCAN+rVV10's structures and spins, or from each other's, and try no other charge, and r²SCAN+rVV10 takes HSE06's band edges.", "formation_energy_from_the_elements_in_mid_gap": {"about": "The guest comes from its element at 0 K, and any atom that it replaces returns to its own, so no compound limits their chemical potentials. The Fermi level is in the middle of HSE06's gap, and each method has its own lowest charge there. The elements have r²SCAN's structures and magnetic orders in each method, but for weak moments and moves worth under 0.05 eV, and any change that r²SCAN found in a larger supercell is added in each. Unless it's noted otherwise, the r²SCAN and rev-vdW-DF2 values are VASP's, shifted by our DFT code's difference from it on single points in r²SCAN. The HSE06 value comes from the same code and supercells as its levels, with no dispersion forces. The rev-vdW-DF2 value comes from single points in VASP on r²SCAN's structures and spins, at each charge within 0.5 eV of the lowest in r²SCAN. HSE06's and rev-vdW-DF2's formation energies haven't been checked against measurements.", "r²SCAN+rVV10": {"program": "VASP, shifted towards our DFT code", "charge": 1, "energy_eV": 1.81}, "HSE06": {"program": "our DFT code", "charge": 1, "energy_eV": 2.06, "by_charge_with_fermi_level_at_valence_band_top_eV": {"+2": -0.74, "+1": 0.59, "0": 2.22}}, "rev-vdW-DF2": {"program": "VASP, shifted towards our DFT code", "charge": 1, "energy_eV": 1.63}, "agreement": {"on_the_sign": "they agree", "spread_eV": 0.43, "spread_as_percent_of_the_mean_size": 23}}, "explaining_quantities": {"about": "These are for the first supercell, and the charges that came out stable, except those whose energy is only an estimate. Each functional relaxes from the last one's structure, and stops once it's predicted to gain under 8 meV more (16 in r²SCAN, after its first step), so distances may be a few hundredths of an Å off its own minimum, or still the last one's. One k-point can split bonds that should be equal, by as much as 6% for a soft centre in a narrow gap, and so a splitting of that size doesn't show a real distortion. A guest's move off its site may be false too. Orbitals are Kohn–Sham ones at the supercell's one k-point, which misses the band edges, and count from that functional's own valence-band top with no correction for the cell's charge, so they aren't transition levels. The nearest atoms needn't all be bonded.", "host_band_edges_on_r²SCAN+rVV10's_structure_with_the_mean_potentials_aligned": {"r²SCAN+rVV10": {"valence_band_top_eV": 0.0, "conduction_band_bottom_eV": 2.42}, "HSE06": {"valence_band_top_eV": -0.35, "conduction_band_bottom_eV": 2.6}}, "host_static_permittivity_in_r²SCAN_principal_values": [7.8, 8.1, 8.1], "r²SCAN+rVV10": {"moments_and_shares": "within VASP's atomic spheres", "nearest_atoms_of_the_replaced_atom_Å": {"Se": [2.47, 2.47, 2.47, 2.47]}, "by_charge": {"+2": {"nearest_atoms_Å": {"Se": [2.54, 2.54, 2.54, 2.54]}, "guest_off_its_site_Å": 0.01, "largest_move_of_a_host_atom_Å": 0.16, "the_cell's_moment_μB": 0, "highest_filled_orbital": {"eV": -0.33, "percent_on_the_guest": 0}, "lowest_empty_orbital": {"eV": 1.73, "percent_on_the_guest": 32}}, "+1": {"no_atom_moved_in_this_functional": true, "nearest_atoms_Å": {"Se": [2.7, 2.7, 2.71, 2.71]}, "guest_off_its_site_Å": 0.01, "largest_move_of_a_host_atom_Å": 0.25, "the_cell's_moment_μB": 1, "moment_on_the_guest_μB": 0.18, "highest_filled_orbital": {"eV": 1.14, "percent_on_the_guest": 28}, "lowest_empty_orbital": {"eV": 1.61, "percent_on_the_guest": 30}}, "0": {"no_atom_moved_in_this_functional": true, "nearest_atoms_Å": {"Se": [2.83, 2.83, 2.83, 2.85]}, "guest_off_its_site_Å": 0.03, "largest_move_of_a_host_atom_Å": 0.41, "the_cell's_moment_μB": 0, "highest_filled_orbital": {"eV": 1.32, "percent_on_the_guest": 26}, "lowest_empty_orbital": {"eV": 3.22, "percent_on_the_guest": 23}}}}, "HSE06": {"moments_and_shares": "Hirshfeld's and Voronoi's, in our DFT code", "nearest_atoms_of_the_replaced_atom_Å": {"Se": [2.47, 2.47, 2.47, 2.47]}, "by_charge": {"+2": {"no_atom_moved_in_this_functional": true, "nearest_atoms_Å": {"Se": [2.54, 2.55, 2.55, 2.55]}, "guest_off_its_site_Å": 0.01, "largest_move_of_a_host_atom_Å": 0.16, "the_cell's_moment_μB": 0, "highest_filled_orbital": {"eV": -0.35, "percent_on_the_guest": 0}, "lowest_empty_orbital": {"eV": 2.35, "percent_on_the_guest": 23}}, "+1": {"nearest_atoms_Å": {"Se": [2.67, 2.67, 2.67, 2.67]}, "guest_off_its_site_Å": 0.01, "largest_move_of_a_host_atom_Å": 0.21, "the_cell's_moment_μB": 1, "moment_on_the_guest_μB": 0.2, "highest_filled_orbital": {"eV": 1.47, "percent_on_the_guest": 22}, "lowest_empty_orbital": {"eV": 2.31, "percent_on_the_guest": 23}}, "0": {"nearest_atoms_Å": {"Se": [2.81, 2.81, 2.81, 2.83]}, "guest_off_its_site_Å": 0.03, "largest_move_of_a_host_atom_Å": 0.39, "the_cell's_moment_μB": 0, "highest_filled_orbital": {"eV": 1.49, "percent_on_the_guest": 20}, "lowest_empty_orbital": {"eV": 3.8, "percent_on_the_guest": 19}}}}, "DD-RSH-CAM": {"moments_and_shares": "Hirshfeld's and Voronoi's, in our DFT code", "nearest_atoms_of_the_replaced_atom_Å": {"Se": [2.48, 2.48, 2.48, 2.48]}, "by_charge": {"+2": {"nearest_atoms_Å": {"Se": [2.54, 2.54, 2.54, 2.54]}, "guest_off_its_site_Å": 0.01, "largest_move_of_a_host_atom_Å": 0.16, "the_cell's_moment_μB": 0, "highest_filled_orbital": {"eV": -0.37, "percent_on_the_guest": 0}, "lowest_empty_orbital": {"eV": 3.15, "percent_on_the_guest": 24}}, "+1": {"nearest_atoms_Å": {"Se": [2.68, 2.68, 2.68, 2.68]}, "guest_off_its_site_Å": 0.01, "largest_move_of_a_host_atom_Å": 0.22, "the_cell's_moment_μB": 1, "moment_on_the_guest_μB": 0.2, "highest_filled_orbital": {"eV": 1.62, "percent_on_the_guest": 23}, "lowest_empty_orbital": {"eV": 3.02, "percent_on_the_guest": 23}}, "0": {"nearest_atoms_Å": {"Se": [2.82, 2.82, 2.82, 2.84]}, "guest_off_its_site_Å": 0.03, "largest_move_of_a_host_atom_Å": 0.4, "the_cell's_moment_μB": 0, "highest_filled_orbital": {"eV": 1.66, "percent_on_the_guest": 21}, "lowest_empty_orbital": {"eV": 4.53, "percent_on_the_guest": 22}}}}}, "structure": {"host": {"relaxed_in": "r²SCAN+rVV10", "relaxed_by": "our DFT code", "cell": {"a": 4.081, "c": 5.816}, "sites": [["Mg", "1a", 0, 0, 0], ["Zn", "1c", 0.5, 0.5, 0.5], ["Se", "2g", 0, 0.5, 0.2628]], "starting_structure": "an ordered model of a disordered alloy, made by putting other elements into a structure from the Materials Project or the Crystallography Open Database and relaxing it with the learned potential PET-OMat"}, "defect_in_r²SCAN+rVV10": {"supercell_vectors_Å": [[-4.081, -8.161, -5.816], [4.081, -8.161, 5.816], [-8.161, 4.081, 5.816]], "the_16_nearest_atoms_from_the_guest_by_charge_Å": {"+2": [["Se", -0.01, -2.11, 1.42], ["Se", 0.0, 2.1, 1.43], ["Se", -2.11, 0.0, -1.42], ["Se", 2.12, 0.01, -1.4], ["Mg", 2.03, -2.11, -2.96], ["Mg", 2.11, -2.02, 2.98], ["Mg", -2.03, -2.11, -2.98], ["Mg", 2.04, 2.12, -2.97], ["Mg", -2.04, 2.12, -2.97], ["Mg", 2.12, 2.03, 2.98], ["Mg", -2.11, 2.03, 2.99], ["Mg", -2.12, -2.03, 2.98], ["Zn", 0.01, 4.19, -0.08], ["Zn", -4.19, 0.0, 0.09], ["Zn", 0.0, -4.2, -0.09], ["Zn", 4.21, 0.0, 0.12]], "+1": [["Se", -0.01, -2.23, 1.51], ["Se", -0.01, 2.23, 1.52], ["Se", -2.25, -0.01, -1.51], ["Se", 2.25, 0.0, -1.51], ["Zn", -0.02, 4.16, -0.05], ["Zn", 0.01, -4.17, -0.04], ["Mg", 2.04, -2.11, -2.97], ["Mg", 2.1, -2.06, 2.97], ["Mg", 2.09, 2.07, 2.98], ["Zn", 4.18, 0.01, 0.06], ["Mg", 2.05, 2.1, -2.98], ["Mg", -2.07, 2.08, -2.99], ["Mg", -2.12, 2.06, 2.98], ["Mg", -2.12, -2.06, 2.98], ["Mg", -2.08, -2.1, -2.98], ["Zn", -4.2, -0.02, 0.02]], "0": [["Se", -0.04, -2.33, 1.59], ["Se", -0.05, 2.34, 1.59], ["Se", -2.35, -0.01, -1.58], ["Se", 2.35, 0.0, -1.61], ["Zn", -0.06, 4.15, -0.03], ["Zn", 0.0, -4.16, -0.01], ["Zn", 4.16, 0.02, 0.03], ["Mg", 2.06, -2.1, 2.96], ["Mg", 2.04, 2.11, 2.97], ["Mg", 2.05, -2.1, -2.98], ["Mg", 2.06, 2.09, -2.99], ["Mg", -2.12, 2.06, -2.99], ["Mg", -2.13, -2.08, 2.98], ["Mg", -2.14, 2.1, 2.97], ["Mg", -2.14, -2.09, -2.99], ["Zn", -4.23, -0.03, -0.04]]}}}, "notes": {"on all the methods": ["Charges from +2 to −2 were calculated, in a supercell of 48 atoms whose images lie 10.8 Å apart. There, at one mean-value k-point, away from Γ, VASP relaxed 49 defect structures with PBEsol, and then, with r²SCAN+rVV10, the best at each charge that the defect held. A relaxation stops, often at its first step in the second functional, once it is predicted to gain under 4 meV more in the first or 8 meV in the second (16 after its first step), and that gain is counted. One that runs out of steps may have up to 50 meV left. The size correction (after Kumagai and Oba) uses a static permittivity of 7.8 to 8.1 by axis. Of the structures in PBEsol, 24 began from random distortions, at charges of +2, +1, 0 and −1. Where PBEsol left other forms near the best there, the lowest few were relaxed in r²SCAN+rVV10 too. Last, six in PBEsol began from the best structure of a nearby charge. That stage found no clearly lower state that is counted. Since the first supercell's size can decide between close structures, one more of them, at a charge of 0, was relaxed in r²SCAN+rVV10 in a larger one too. No clearly lower state came of that.", "Only the nearest neighbours are listed, so longer bonds may be left out.", "Every value leaves out spin–orbit coupling, which in r²SCAN+rVV10 narrows the host's gap by 0.12 eV (5%).", "The host was relaxed with its symmetry kept. On a coarser k-mesh that both codes took, VASP's gap with the supercell's PAW files differs from our DFT code's in HSE06 by −0.015 eV (−0.5%), and in DD-RSH-CAM by −0.023 eV (−0.6%).", "DD-RSH-CAM's share of exact exchange comes from the electronic permittivity in r²SCAN, and wasn't made self-consistent. Fitted to the screening in the random-phase approximation on r²SCAN's bands, its inverse range is 1.19 Å⁻¹.", "The search can still miss a lower structure. In 91 settled defects of a random sample, twelve further random starting structures at each charge that they held lowered the least energy at some Fermi level by over 0.1 eV in 11, in r²SCAN's first supercell. The median of those falls was 0.4 eV (17% of the gap), and the largest 1.9 eV. Counting unstable charges too, 27 of 424 states fell by over 0.1 eV. This record's values include no such further random structures.", "To scale any error here, 0.1 eV is 3.4% of this crystal's gap in HSE06. The tests and other runs of ours that the methods' notes cite mostly used earlier builds of the programs."], "on r²SCAN+rVV10": ["Aligned by the mean electrostatic potential, HSE06's valence-band top lies 0.35 eV below r²SCAN+rVV10's, and its conduction-band bottom 0.18 eV above r²SCAN+rVV10's, whose gap is 2.42 eV with the supercell's settings. Unless it is said below, a deep level stays put while those edges move, so its depth changes by that edge's shift.", "With r²SCAN+rVV10, VASP also relaxed the states that are stable or nearly so in a larger supercell, of 96 atoms whose images lie 14.2 Å apart, and corrected them likewise. That changed their energies by −0.07 eV at +2, −0.03 eV at +1, −0.03 eV at 0 and +0.04 eV at −1. The results include those changes, while the structures and the relaxation that follows a capture are the first cell's. Any other charge takes the change of the nearest one that was repeated. Counting from the valence-band top, the first cell alone gave (+2/+1) at 1.16 eV; (+1/0) at 1.59 eV.", "No negative state was found to be stable in the gap (though the crossing (0/−1) lies only 0.37 eV inside the conduction band).", "At a charge of +2, it has 4 Se at 2.54 Å, where Zn had 4 Se at 2.46 Å. At a charge of +1, with one unpaired electron and 89% of the atoms' spin on one Sn and four Se, it has 4 Se at 2.70 Å, where Zn had 4 Se at 2.46 Å. At a charge of 0, it has 4 Se at 2.83 to 2.85 Å, where Zn had 4 Se at 2.46 Å.", "These energies put the crystal 29 meV per atom above its competing phases of other formulas, which is within the functional's error, so it is taken as level with them, which narrows the chemical potentials' range or fixes them.", "At a charge of 0 the defect can capture a hole from the valence-band top, which frees 1.60 eV. The atoms then move, by 2.8 amu^½ Å in mass-weighted distance, and give 0.41 eV to phonons, so the emission peaks at 1.19 eV. Of that relaxation, 0.11 eV is the correction for the cell's size, mostly for the ions' polarisation beyond it. The motion and its forces are only those within the cell. By the forces that set off that motion, the phonons' mean energy is 23 meV, and so the Huang–Rhys factor is 18. That makes the band 0.23 eV wide at half its height in the cold, and 0.35 eV at 300 K. The two states' parabolas cross 0.87 eV up, which is the classical barrier to capture without light. Any error in HSE06's gap passes into these energies. Stiff modes rule the phonons' mean energy, so the Huang–Rhys factor is a lower bound. In our tests of an earlier version of this method in GaN, emission peaks were 0.15 to 0.9 eV too low, or 4 to 26% of its gap.", "With the Fermi level less than 0.78 eV above the valence-band top its energy is below zero, so it would form until it had pushed the Fermi level back.", "HSE06 often makes so wide a gap too narrow, by a few tenths of an eV or, in the widest, by over 2 eV, so levels may lie further from one edge or both than is given, and one just inside the true gap may be missed. The edges' error also passes into the formation energies of charged states, and of those with a shallow or localised carrier.", "The chemical potentials rest on energies at 0 K in r²SCAN+rVV10, by our DFT code, of the elements, the host and any competing phases, each relaxed within its symmetry and searched for lower magnetic states in small cells. Those phases were picked from lists of known and predicted crystals by earlier calculations and learned potentials' estimates, so one may have been missed. Unmeasured cells that seem to be only the host with a little of the guest weren't counted.", "The formation energy depends only on the difference between the two chemical potentials, and other pairs may give the same."], "on HSE06": ["Our DFT code then relaxed the perfect cell and five of the defect's structures in HSE06, on the same lattice but without dispersion forces. The perfect cell's atoms moved by up to 0.01 Å, which gained 0.00 eV, and the defect's structures were given the same moves beforehand. The valence-band top and the gap of 2.94 eV are HSE06's by our DFT code for the crystal's own cell, whose atoms were relaxed likewise, but on a k-mesh and with its symmetry kept. That hardly changed the gap.", "At each structure's end our DFT code searched for a lower electronic state, with the net spin free. The atoms were held in that search, so it can miss a state that is lower only once they have moved. For the states that count it found none more than 0.03 eV lower.", "With r²SCAN+rVV10, VASP also relaxed the states that are stable or nearly so in a larger supercell, of 96 atoms whose images lie 14.2 Å apart, and corrected them likewise. That changed their energies by −0.07 eV at +2, −0.03 eV at +1, −0.03 eV at 0 and +0.04 eV at −1. HSE06 wasn't run in that cell, and its energies at those charges are given the same changes. Any other charge takes the change of the nearest one that was repeated.", "As the Fermi level rises through the gap, the defect's charge goes from +2 to +1, then 0. (+2/+1) lies 1.33 eV above the valence-band top and 1.61 eV below the conduction-band bottom. (+1/0) lies 1.63 eV above the valence-band top and 1.31 eV below the conduction-band bottom. No negative state was found to be stable in the gap (though the crossing (0/−1) lies only 0.44 eV inside the conduction band).", "Counting from the valence-band top, the study from r²SCAN+rVV10's energies, in the same gap, has (+2/+1) at 1.19 eV; (+1/0) at 1.60 eV.", "At a charge of +2, it has 4 Se at 2.55 Å, where Zn had 4 Se at 2.47 Å. At a charge of +1, with one unpaired electron and 81% of the atoms' spin on one Sn and four Se, it has 4 Se at 2.67 Å, where Zn had 4 Se at 2.47 Å. At a charge of 0, it has 4 Se at 2.82 Å, where Zn had 4 Se at 2.47 Å.", "The defect's own relaxation in HSE06 gained 0.00 eV at +2, 0.01 eV at +1, 0.00 eV at 0, 0.01 eV at −1 and 0.02 eV at −2.", "At a charge of +2 the defect can capture an electron from the conduction-band bottom, which frees 1.61 eV. The atoms then move, by 2.9 amu^½ Å in mass-weighted distance, and give 0.57 eV to phonons, so the emission peaks at 1.04 eV. Of that relaxation, 0.12 eV is the correction for the cell's size, mostly for the ions' polarisation beyond it. The motion and its forces are only those within the cell. By the forces that set off that motion, the phonons' mean energy is 26 meV, and so the Huang–Rhys factor is 22. That makes the band 0.29 eV wide at half its height in the cold, and 0.42 eV at 300 K. The two states' parabolas cross 0.47 eV up, which is the classical barrier to capture without light. Any error in HSE06's gap passes into these energies. Stiff modes rule the phonons' mean energy, so the Huang–Rhys factor is a lower bound. This hybrid's light, as it's calculated here, wasn't checked against measurement.", "HSE06 often makes so wide a gap too narrow, by a few tenths of an eV or, in the widest, by over 2 eV, so levels may lie further from one edge or both than is given, and one just inside the true gap may be missed."], "on DD-RSH-CAM": ["Our DFT code then relaxed the perfect cell and six of the defect's structures in DD-RSH-CAM, on the same lattice but without dispersion forces. The perfect cell's atoms moved by up to 0.02 Å, which gained 0.04 eV, and the defect's structures were given the same moves beforehand. The valence-band top and the gap of 3.75 eV are DD-RSH-CAM's by our DFT code for the crystal's own cell, whose atoms were relaxed likewise, but on a k-mesh and with its symmetry kept. That widened the gap by 0.01 eV. DD-RSH-CAM's share of exact exchange falls from 100% at short range to 19% at long range, which is the inverse of the crystal's electronic permittivity, and is half way between at 0.4 Å.", "At each structure's end our DFT code searched for a lower electronic state, with the net spin free. The atoms were held in that search, so it can miss a state that is lower only once they have moved. For the states that count it found none more than 0.03 eV lower.", "With r²SCAN+rVV10, VASP also relaxed the states that are stable or nearly so in a larger supercell, of 96 atoms whose images lie 14.2 Å apart, and corrected them likewise. That changed their energies by −0.07 eV at +2, −0.03 eV at +1, −0.03 eV at 0 and +0.04 eV at −1. DD-RSH-CAM wasn't run in that cell, and its energies at those charges are given the same changes. Any other charge takes the change of the nearest one that was repeated.", "As the Fermi level rises through the gap, the defect's charge goes from +2 to +1, then 0. (+2/+1) lies 1.83 eV above the valence-band top and 1.92 eV below the conduction-band bottom. (+1/0) lies 2.13 eV above the valence-band top and 1.62 eV below the conduction-band bottom. No negative state was found to be stable in the gap (though the crossing (0/−1) lies only 0.08 eV inside the conduction band).", "Counting from the valence-band top, the study from r²SCAN+rVV10's energies, in HSE06's gap of 2.9 eV, has (+2/+1) at 1.19 eV; (+1/0) at 1.60 eV. That puts (+2/+1) 1.75 eV and (+1/0) 1.35 eV below HSE06's conduction-band bottom.", "At a charge of +2, it has 4 Se at 2.54 Å, where Zn had 4 Se at 2.47 Å. At a charge of +1, with one unpaired electron and 82% of the atoms' spin on one Sn and four Se, it has 4 Se at 2.68 Å, where Zn had 4 Se at 2.47 Å. At a charge of 0, it has 4 Se at 2.82 to 2.84 Å, where Zn had 4 Se at 2.47 Å.", "At a charge of −2 it can rearrange, but the best such structure that was found misses being stable by 0.36 eV where it comes nearest: it has 4 Se at 2.81 to 3.36 Å, 1 Zn at 3.00 Å and 2 Mg at 3.19 to 3.22 Å, where Zn had 4 Se at 2.47 Å, and lies 1.1 Å off the site, and one Se atom has moved 1.3 Å away from the defect's site.", "The defect's own relaxation in DD-RSH-CAM gained 0.01 eV at +2, 0.02 eV at +1, 0.01 eV at 0, 0.01 eV at −1 and 0.02 eV at −2.", "At a charge of +2 the defect can capture an electron from the conduction-band bottom, which frees 1.92 eV. The atoms then move, by 3.2 amu^½ Å in mass-weighted distance, and give 0.62 eV to phonons, so the emission peaks at 1.30 eV. Of that relaxation, 0.13 eV is the correction for the cell's size, mostly for the ions' polarisation beyond it. The motion and its forces are only those within the cell. By the forces that set off that motion, the phonons' mean energy is 27 meV, and so the Huang–Rhys factor is 23. That makes the band 0.30 eV wide at half its height in the cold, and 0.44 eV at 300 K. The two states' parabolas cross 0.69 eV up, which is the classical barrier to capture without light. Any error in DD-RSH-CAM's gap passes into these energies. Stiff modes rule the phonons' mean energy, so the Huang–Rhys factor is a lower bound. This hybrid's light, as it's calculated here, wasn't checked against measurement."]}, "run_times": ["HSE06 single point, with a search for lower states, in our DFT code, 2 runs (48 atoms): 129 to 454 s each on 8 vCPUs (AMD EPYC, Intel Xeon).", "HSE06 relaxation, with a search for lower states, in our DFT code, 6 runs (48 atoms): 86 to 319 s each on 8 vCPUs (AMD EPYC, Intel Xeon).", "HSE06 band edges of the host in our DFT code (4 atoms): 5 s on 16 vCPUs (AMD EPYC).", "HSE06 relaxation of the host's own cell in our DFT code (4 atoms): 27 s on 8 vCPUs (Intel Xeon).", "HSE06 band edges of the host in our DFT code (4 atoms): 19 s on 8 vCPUs (Intel Xeon).", "DD-RSH-CAM single point, with a search for lower states, in our DFT code, 2 runs (48 atoms): 209 to 221 s each on 8 vCPUs (AMD EPYC).", "DD-RSH-CAM relaxation, with a search for lower states, in our DFT code, 7 runs (48 atoms): 173 to 1,403 s each on 8 vCPUs (AMD EPYC, Intel Xeon).", "DD-RSH-CAM band edges of the host in our DFT code (4 atoms): 6 s on 16 vCPUs (AMD EPYC).", "DD-RSH-CAM relaxation of the host's own cell in our DFT code (4 atoms): 16 s on 8 vCPUs (Intel Xeon).", "DD-RSH-CAM band edges of the host in our DFT code (4 atoms): 14 s on 8 vCPUs (Intel Xeon).", "HSE06 single point of a reference in our DFT code, 2 runs (2 atoms): 12 to 15 s each on 8 vCPUs (AMD EPYC).", "r²SCAN+rVV10 single point, with a search for lower states, in our DFT code, 4 runs (48 atoms): 41 to 157 s each on 8 vCPUs (AMD EPYC).", "r²SCAN+rVV10 single point of a reference in our DFT code, 2 runs (2 atoms): 4 to 5 s each on 8 vCPUs (AMD EPYC, Intel Xeon).", "G₀W₀ of the host in our DFT code (4 atoms): 22 s on 16 vCPUs (Intel Xeon).", "G₀W₀ of a doped supercell in our DFT code, 2 runs (48 atoms): 172 to 740 s each on 16 vCPUs (AMD EPYC, Intel Xeon)."]}